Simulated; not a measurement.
{"formula": "AlCr5S8", "space_group": "F-43m", "property": "magnetocrystalline anisotropy and orbital moments", "method": {"name": "r²SCAN with spin–orbit coupling, by second variation with a local stand-in for r²SCAN's exchange–correlation kernel in the spins' response", "program": "dft", "known_error": "We haven't tested its orbital moments against measurements."}, "notes": ["The crystal and its order are cubic, so to second order in the coupling no direction is favoured. The fourth-order constant that is left isn't calculated.", "Orbital moments are means over a site's atoms, within atomic spheres, in second variation, and positive where parallel to the atom's spin.", "The finest k-mesh has 64 points, with 143 empty bands and a smearing of 0.05 eV.", "An element's sites are numbered as they come in the structure.", "The remaining notes are on the crystal's structure and ground state.", "r²SCAN can choose the wrong magnetic order, or give one to a crystal that really has none."], "caution": "The crystal's structure or ground state is in some doubt; see the notes after the results.", "structure": {"cell": {"a": 10.056}, "sites": [["Al", "4a", 0, 0, 0], ["Cr", "4c", 0.25, 0.25, 0.25], ["Cr", "16e", 0.6222, 0.6222, 0.6222], ["S", "16e", 0.3853, 0.3853, 0.3853], ["S", "16e", 0.8683, 0.8683, 0.8683]], "relaxed_in": "r²SCAN", "starting_structure": "a calculated one from the Open Quantum Materials Database"}, "values": {"anisotropy_constant_MJ_per_m3": null, "spin_magnetisation_T": 0.78, "orbital_moments_μB": {"spins along a": {"Cr1": -0.017, "Cr2": -0.018}}}, "ground_state": {"method": "r²SCAN", "program": "dft", "energy_above_hull_meV_per_atom": 0, "magnetic_order": "ferromagnetic"}, "notes_on_the_results": {"notes": ["Spin–orbit coupling is added to the collinear state by second variation. In r²SCAN the spin moments within atomic spheres are Cr1 3.40, Cr2 2.94, S1 −0.11, S2 −0.03 μB. Without spin–orbit coupling, and on a rough k-mesh, the gap is about 0.6 eV.", "The remaining notes are on the crystal's structure and ground state.", "Without a U, the gap in r²SCAN of a compound with moments on an open d shell can be several times too narrow."]}, "run_times": {"this_property": ["r²SCAN single point with force-theorem magnetic anisotropy (14 atoms, 4×4×4 k-mesh, spin-polarised): 67 s on 4 vCPUs (AMD EPYC)."]}}